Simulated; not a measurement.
{"step": "Rh(PF3)* → Rh* + PF3*", "covered_by": "PF3*, 3 in the cell, or 3.0 a nm²", "face": "Rh(111)", "about": "Part of a network of reactions for the thermal atomic layer deposition of Rh on itself. The slab was cut from the crystal at rev-vdW-DF2's lattice (a = 3.811 Å), and is 6.6 Å thick, with its lowest 50% of atoms held. In rev-vdW-DF2's tests of this slab with Cl, CO and an adatom, a finer k-mesh than the energies' moved an energy of adsorption by up to 0.01 eV (0.6%), a wider cell (where the site was the same) by 0.04 eV (2.1%), and more held layers by 0.06 eV (3.0%), where the percentages are of those energies' mean size. The clean slab has no moment in rev-vdW-DF2, but r²SCAN+rVV10 has a magnetic state that is 3 meV an atom lower, which isn't used.", "method": "Plane-wave PAW DFT in our DFT code. rev-vdW-DF2 made the structures and vibrations, from starts that learned potentials proposed, and r²SCAN+rVV10, optB88-vdW and RPBE are single points on those structures. optB88-vdW is close kin to rev-vdW-DF2, so their agreement shows little. RPBE has no dispersion, so it binds large fragments too weakly, to the slab and to each other. A star marks what is adsorbed. Energies are electronic, with no zero-point energy unless they say so. PET-MAD ran with D3 dispersion. The slab is Rh64, with its lowest 32 atoms held, in a cell of 1.01 nm² by 22.5 Å, with a dipole correction. Its k-mesh is 2×2 shifted for structures and 3×3 shifted for energies, which are extrapolated from a Gaussian smearing of 0.2 eV. Each energy had a search for lower electronic states. rev-vdW-DF2's also tested for a magnet, and the other methods have spin only where it found one. In a bond or a structure the slab's atoms are marked (s) and the layer's (l), and z is from the slab's highest atom under the layer alone. Atoms count as bonded within 1.22 times the sum of their covalent radii plus 0.1 Å, and hollows of different stacking aren't told apart. Wavenumbers are with the slab held still, so by the reduced mass the stretch of a bond to one of its atoms is too low, by up to about half where that atom is much the lighter. The layer is held still too, so the stretch of a heavy atom's bond to one of its light atoms can be several times too low. The layer's copies are spectators, and whatever the equation names is added to them. Every structure has that same count, which stay whole on the slab but are arranged anew, and its energy is taken against the layer alone, as its own search arranged it, which needn't be the lowest way. What is added can squeeze the spectators into the rest of a small cell, which can cost more than on a wide face at this coverage. Only a metal atom that is added, bare or in a complex, may bond to spectators, and not if one of its ligands is their like. Any other bond to one counts as another species, and so as another step. Whether such a layer would form, or last at a process's temperature, isn't tested here. Each reactant and product is at its lowest found, in a cell of its own with the whole layer.", "the_layer_alone_in_rev-vdW-DF2": {"copies_by_their_bonds": {"P to 1 Rh": 3}}, "search": "The learned potential PET-MAD began 18 scans and 40 guesses with the bonds half made, tried tops in 96 further arrangements of the spectators, and refined the lowest. DFT tried 3 of its lowest paths, and a lower one may exist. Moves between sites, of the spectators too, are taken to be faster than the step.", "known_errors": ["Against 15 barriers of small molecules on Ru, Rh, Ir and NiAl, derived from measurements (three are those of functionals that match molecular beams, one of them RPBE), the mean absolute error was 0.41 eV (46% of the mean size) in rev-vdW-DF2, 0.50 (55%) in r²SCAN+rVV10, 0.35 (39%) in optB88-vdW and 0.16 (18%) in RPBE. On average rev-vdW-DF2 put the 7 from the gas 0.56 eV (77%) too low, the 5 splittings on the surface 0.29 eV (31%) too low and the 3 recombinations 0.28 eV (22%) too high. In rev-vdW-DF2, 29 differences between them of over 0.2 eV (0.87 on average) were 58% off, and 86% had the right sign. So rev-vdW-DF2 missed our pass mark (0.2 eV and 25%, with differences under 50% off and 85% right in sign). RPBE met it. Trends between faces are barely tested. No measured case had a halogen, a precursor or a large ligand, or was on Mo or a silicide.", "In all 26 whole reactions that were checked against tabulated enthalpies (of metal halides, carbonyls and RuO₄), all four methods put the way from the gaseous precursor to the film too far uphill, by a mean 1.6 to 1.9 eV a molecule (47% to 57% of the mean size). Their spread doesn't show this error, and how it's shared among the steps is unknown.", "That check is of clean faces. Among spectators only two values were checked, water's binding among O on Ru and CO's barrier to burning among O on Rh (with 0.44 of a layer, against the measured 0.5), and the mean absolute error was 0.18 eV (20% of the mean size) in rev-vdW-DF2, 0.33 (37%) in r²SCAN+rVV10, 0.18 (21%) in optB88-vdW and 0.27 (30%) in RPBE. These are too few for a pass.", "A lower arrangement may exist. A fragment that is no step's reactant has seldom had such a start.", "Of 161 random states and tops on covered faces, a search twice as long from another seed found one lower by over 0.1 eV for 29 (18%), by 1.12 eV at most, and only a higher one for 25. It found one for 1 of the 2 that had none.", "In 14 random cases with no spin in the narrower cells, VASP's r²SCAN+rVV10 gave the saddles' heights over their two ends within 0.008 eV of this program's on average (1.0% of their mean size), and 0.04 eV at worst."], "top_above_the_reactants_eV": {"covered": {"r²SCAN+rVV10": 0.27, "optB88-vdW": 0.42, "RPBE": 0.8}}, "top_above_the_products_eV": {"covered": {"r²SCAN+rVV10": 0.42, "optB88-vdW": 0.52, "RPBE": 0.79}, "clean": {"rev-vdW-DF2": 0.23, "r²SCAN+rVV10": 0.22, "optB88-vdW": 0.22, "RPBE": 0.25}}, "reaction_energy_eV": {"covered": {"rev-vdW-DF2": -0.11, "r²SCAN+rVV10": -0.16, "optB88-vdW": -0.09, "RPBE": 0.0, "range": "0.16 eV, of values near zero (0.07 eV without RPBE)", "signs": "too near zero to tell"}}, "rates": {"about": "By transition-state theory, at kT/h over the highest in free energy of the top and the two sides, with no tunnelling, diffusion or count of equivalent paths. Where two fragments meet, a constant is per site, and is to be multiplied by both coverages. The adsorbate's atoms vibrate harmonically on a rigid slab, with imaginary modes and those under 50 cm⁻¹ raised to that, which understates the entropy of what is loosely bound. They leave out the layer's own vibrations and the entropy of its arrangements.", "°C": [200, 300, 400], "forward": {"rev-vdW-DF2_zero_point_change_to_the_top_eV": 0.0, "rev-vdW-DF2_prefactor_over_the_top_at_300_°C_per_s": "1.0e+12", "log10_rate_constant_per_s": {"rev-vdW-DF2": [8.1, 8.8, 9.3], "r²SCAN+rVV10": [9.2, 9.7, 10.0], "optB88-vdW": [7.5, 8.3, 8.9], "RPBE": [3.6, 5.0, 6.1], "range": [5.6, 4.7, 3.9], "range_without_RPBE": [1.7, 1.4, 1.1]}}, "backward": {"rev-vdW-DF2_zero_point_change_to_the_top_eV": -0.01, "rev-vdW-DF2_prefactor_over_the_top_at_300_°C_per_s": "1.4e+12", "log10_rate_constant_per_s": {"rev-vdW-DF2": [7.1, 8.0, 8.6], "r²SCAN+rVV10": [7.7, 8.5, 9.0], "optB88-vdW": [6.7, 7.6, 8.3], "RPBE": [3.8, 5.2, 6.3], "range": [3.9, 3.3, 2.7], "range_without_RPBE": [1.0, 0.9, 0.7]}}}, "in_rev-vdW-DF2": {"apart": {"Rh(PF3)*": "Rh to 3 Rh", "Rh*": "Rh to 3 Rh", "PF3*": "P to 1 Rh"}, "along_the_path": {"before": {"parting_Rh1–F4_Å": 2.44, "bonded": "Rh to 3 Rh; P to 1 Rh"}, "top": {"eV_against_the_top_on_the_structures_mesh": 0.0, "parting_Rh1–F4_Å": 3.59, "bonded": "Rh to 3 Rh; P to 1 Rh"}}, "at_the_top": {"bonds_to_the_slab_Å": {"Rh1–Rh(s)": [2.43, 2.45, 2.56], "P3–Rh(s)": [2.14]}, "own_bonds_Å": {"F2–P3": 1.57, "P3–F4": 1.58, "P3–F5": 1.59}, "bader_charge_e": 0.29, "bader_charges_e": {"Rh1": 0.22, "F2": -0.79, "P3": 2.45, "F4": -0.8, "F5": -0.8}, "work_function_eV": {"the_layer_alone": 5.61, "with_it": 5.63}, "wavenumbers_cm-1": "27i 49 60 78 107 181 185 193 207 346 350 493 776 817 836", "to_the_nearest_spectators_Å": ["Rh1–F(l) 2.62", "Rh1–F(l) 2.65", "F4–F(l) 2.86"], "structure_Å": "Rh1 0.00 0.00 1.71; F2 -4.38 1.82 2.89; P3 -3.02 1.55 2.16; F4 -2.14 2.61 2.93; F5 -2.58 0.28 3.03; Rh(s) -1.54 -0.90 -0.12; Rh(s) -0.22 1.51 -0.18; Rh(s) 1.23 -0.93 -0.19; Rh(s) -2.91 1.45 0.02; F(l) 1.31 2.05 2.70; F(l) 0.71 -2.21 2.98; F(l) -0.49 4.95 3.00"}}, "run_times": ["a search for a fragment's layers with the learned potential PET-MAD (96 atoms): 1,648 s on 16 vCPUs (AMD EPYC).", "anneals by molecular dynamics, and relaxations with a learned potential, and not DFT (76 atoms): 96 s on one shared H100.", "relaxations with a learned potential, and not DFT (76 atoms): 1 s on one shared H100.", "rev-vdW-DF2 relaxation of a slab in our DFT code, 5 runs (76 atoms): 60 to 144 s each on 16 vCPUs (AMD EPYC).", "rev-vdW-DF2 single point on a slab in our DFT code, with a search for lower electronic states, 3 runs (76 to 81 atoms): 48 to 351 s each on 16 vCPUs (AMD EPYC, Intel Xeon).", "a search for a fragment's poses with the learned potential PET-MAD (69 atoms): 577 s on 16 vCPUs (AMD EPYC).", "a search for a step's saddles with the learned potential PET-MAD, 2 runs (69 to 81 atoms): 1,365 to 2,726 s each on 16 vCPUs (AMD EPYC).", "a search for a fragment's poses among spectators with the learned potential PET-MAD (81 atoms): 355 s on 16 vCPUs (Intel Xeon).", "rev-vdW-DF2 search for a saddle and its ends in our DFT code, with the learned potential PET-MAD choosing the steps (81 atoms): 2,707 s on 16 vCPUs (AMD EPYC).", "r²SCAN+rVV10 single point on a slab in our DFT code, with a search for lower electronic states, 2 runs (76 to 81 atoms): 117 to 132 s each on 16 vCPUs (AMD EPYC).", "optB88-vdW single point on a slab in our DFT code, with a search for lower electronic states, 2 runs (76 to 81 atoms): 39 to 101 s each on 16 vCPUs (AMD EPYC).", "RPBE single point on a slab in our DFT code, with a search for lower electronic states, 2 runs (76 to 81 atoms): 39 to 44 s each on 16 vCPUs (AMD EPYC).", "rev-vdW-DF2 force constants of an adsorbate by finite differences in our DFT code (81 atoms): 423 s on 16 vCPUs (AMD EPYC)."]}